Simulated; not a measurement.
{"formula": "YU2O6", "space_group": "Imm2", "property": "magnetic ground state among collinear orders", "method": {"name": "r²SCAN+U (U = 1 eV on uranium)", "program": "dft", "known_error": "On oxides and halides of Ce and uranium we have tested it on only two measured magnets, which are too few to give its error."}, "notes": ["The moments are spins alone, and a site's is that within a sphere whose radius is about 0.4 of its atom's shortest bond.", "A label such as U1 counts that element's sites, in the structure's order.", "The values with spin–orbit coupling rest on a further run, with no atom moved and the spins started along c. All the others leave it out. A small change in an actinide's spin doesn't show that the coupling matters little.", "The moments on uranium are the spins alone, without the orbital moment, which opposes the spin and is usually as large or larger. The real moments on uranium, and their order, may be quite different, or they may vanish.", "In our tests on UO₂, CeO₂ and CeF₃, the gap in r²SCAN+U was about 1 to 3 eV too narrow (against the measured gaps in Chen and Kaltsoyannis, J. Phys. Chem. C 126, 11426, 2022; Lukens et al., Chemical Science, 2023; and Itoh et al., Journal of Luminescence, 2009).", "With spin–orbit coupling a gap in r²SCAN+U is usually too narrow, so it needn't be nearer the real one than the gap without.", "With a U, an order of the f orbitals can distort a crystal far more than it really does."], "caution": "Some of these results are doubtful; see the notes after them.", "structure": {"cell": {"a": 3.945, "b": 5.382, "c": 11.105}, "sites": [["Y", "2a", 0, 0, 0], ["U", "2a", 0, 0, 0.3311], ["U", "2a", 0, 0, 0.6651], ["O", "4d", 0, 0.244, 0.5033], ["O", "4d", 0, 0.245, 0.8251], ["O", "4d", 0, 0.2593, 0.1673]], "relaxed_in": "r²SCAN+U (U = 1 eV on uranium)", "starting_structure": "a calculated one from the Materials Project"}, "values": {"magnetic_order": "antiferromagnetic", "kind_of_order_is_decided_in_this_method": true, "net_moment_μB_per_formula_unit": 0.0, "site_moments_μB": {"U1": [1.64, -1.64], "U2": [0.92, -0.92], "O1": [0.04, -0.04]}, "with_spin_orbit": {"sizes_of_spin_moments_μB": {"U": {"from": 0.85, "to": 1.53}}}, "without_it_on_the_same_k_points": {"sizes_of_spin_moments_μB": {"U": {"from": 0.92, "to": 1.64}}}}, "ground_state": {"method": "r²SCAN+U", "program": "dft", "energy_above_hull_meV_per_atom": 15}, "notes_on_the_results": {"notes": ["By their coarse meshes of k-points, the list's energies can be several meV off.", "The crystal's relaxation began in space group Immm with 9 atoms in the primitive cell, and didn't keep that symmetry.", "Spins are parallel out to 3.71 Å, and opposed in half of the U1–U2 pairs at 3.81 Å and in all of the U1–U1 pairs at 3.94 Å. The spins form (1 0 −1) layers 1.2 to 2.5 Å apart, two up and two down.", "This is the lowest state found from 11 collinear starts. The list's distances and energies, per U, are from rougher runs with fewer k-points, on the structure to which parallel spins first relaxed. With the two compared states relaxed and with the full k-points, this state lies 4.0 meV per U below parallel spins. The list leaves out further states, from +15.8 up. In the list, the states at 0, +6.3, +9.9 and +14.7 are metals.", "This order ends lower than in the list, after a relaxation that strains the crystal by up to 3.3% and shifts atoms by up to 0.07 Å.", "Parallel spins gain 13.0 meV per U by a distortion that changes the crystal's symmetry, to which an opposed order led, and the comparison allows for that. Much of that gain may come from another filling of the f orbitals, and not from the atoms' moves.", "The electrons with a U may settle in several states, and this is the lowest that a search found in this cell. The orbitals with a U have less symmetry than the starting structure, and the atoms were free to follow."]}}